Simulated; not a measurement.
{"formula": "YbRu3B2", "space_group": "P6/mmm", "property": "orbital make-up of the electronic states", "method": {"name": "r²SCAN, with Löwdin's projections of the states", "program": "our DFT code", "known_error": "In our tests on 61 crystals, our DFT code and VASP agreed within 0.05 eV on a centre and 1 point on a share nine times in ten, but another choice of orbitals often changes a share by 10 to 60% of itself, and typically moves a centre by 0.1 eV, or by 0.3 for an early metal's d and 0.7 for a metal's p."}, "notes": ["Our DFT code projects the states on free atoms' orbitals, made orthogonal by Löwdin's method, and our own script averages over energy, so counts and shares are approximate.", "A shell's centre is the mean energy of the middle 80% of its filled states, over all its element's atoms, and its marks are the means around their 10% and 90% points. Its count includes its share of the bonds, so a formally empty shell has one too.", "Energies are from the Fermi level, and states are counted down to −12 eV, or −17 for Yb 5d and B 2p. A shell may have gaps between its marks, so its centre is a mean and needn't be a level. Weight in a distant band can pull a mark far out, and the centre too.", "Densities of states are of both spins, and are converged to about 5%, except beside narrow peaks and in dips. Those at the Fermi level are averaged over about 0.1 eV, so beside a steep edge they take in its tail.", "The rest of the states lies in shells that aren't named, such as most elements' outer s, or in no orbital, as between the atoms. Most metals' empty p shells aren't projected on, so their neighbours' counts and shares take in part of that weight.", "The d shell of Yb is wide enough to take in part of the neighbours' states, so its weight in the filled states and at the Fermi level can be too high.", "These states are calculated without spin–orbit coupling, which would split Yb 4f.", "The remaining notes are on the crystal's structure and ground state.", "r²SCAN binds trivalent Yb too weakly, by about 0.6 eV for each Yb atom beyond its usual error, and divalent YbCl₂ by 0.4, in our tests against measurement. It also puts Yb's filled 4f levels too high, which narrows the gap of a compound of divalent Yb or closes it.", "r²SCAN can give a metal moments that are too large, or that the real one lacks, and can choose the wrong order."], "caution": "The crystal's structure or ground state is in some doubt; see the notes after the results.", "values": {"filled_shells": {"Yb 5d": {"electrons_per_atom": 1.9, "centre_eV": -2.76, "lower_mark_eV": -7.7, "upper_mark_eV": -0.5}, "Yb 4f": {"electrons_per_atom": 13.5, "centre_eV": -0.79, "lower_mark_eV": -1.5, "upper_mark_eV": -0.3}, "Ru 4d": {"electrons_per_atom": 7.2, "centre_eV": -2.59, "lower_mark_eV": -5.8, "upper_mark_eV": -0.5}, "B 2p": {"electrons_per_atom": 2.3, "centre_eV": -3.87, "lower_mark_eV": -5.9, "upper_mark_eV": -1.2}}, "states_at_the_fermi_level_per_eV_per_atom": 0.98, "mean_states_per_eV_per_atom_in_ranges_from_the_fermi_level": {"−1.5 to 0 eV": 2.38, "−0.3 to 0 eV": 1.47, "0 to 0.3 eV": 0.81, "0 to 1.5 eV": 0.39}, "shares_at_the_fermi_level_percent": {"Ru 4d": 58, "Yb 4f": 32, "B 2p": 4, "Yb 5d": 4, "the rest": 3}, "states_at_the_fermi_level_per_eV_per_atom_of_its_element": {"Yb 5d": 0.21, "Yb 4f": 1.87, "Ru 4d": 1.13, "B 2p": 0.13}}, "structure": {"cell": {"a": 5.487, "c": 2.98}, "sites": [["Yb", "1a", 0, 0, 0], ["Ru", "3g", 0.5, 0, 0.5], ["B", "2c", "1/3", "2/3", 0]], "relaxed_in": "r²SCAN", "starting_structure": "a measured one from the Crystallography Open Database"}, "ground_state": {"method": "r²SCAN", "program": "our DFT code", "energy_above_hull_meV_per_atom": 0, "magnetic_order": "ferromagnetic", "kind_of_order_is_decided_in_this_method": false}, "notes_on_the_results": {"notes": ["Within 1.5 eV of the Fermi level the density of states, per eV and atom and averaged over about 0.1 eV, is highest (3.55) at −0.70 eV. It stays above half of that from −1.38 to −0.23 eV. Within 1.5 eV of the Fermi level it is lowest (0.20) at +1.10 eV.", "The remaining notes are on the crystal's structure and ground state.", "The magnetic order is undecided, since the lowest states are too close to rank with confidence.", "Spin–orbit coupling takes the ground state's density of states at the Fermi level from 0.98 to 1.40 per eV per atom. So large a change may come from a sharp peak, and is then unreliable."]}, "run_times": {"this_property": ["Our DFT code, r²SCAN single point with density of states (6 atoms, 768 k-points, 4,312-point k-mesh for the density of states, spin-polarised): 32 s on 16 vCPUs (AMD EPYC)."]}}